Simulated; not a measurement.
{"material": "I in Ru", "family": "solutes and basal stacking faults in ruthenium and titanium", "design": {"metal": "Ru", "solute": "I"}, "subject": "A solute's effect on the basal stacking fault I₂ of an hcp metal", "method": "The DFT code: r²SCAN with PAW at 420 eV and Gaussian smearing of 0.2 eV, extrapolated to none. Periodic stacks of six basal layers of four atoms, with and without the intrinsic fault I₂, have their atoms relaxed in a fixed cell, on a mesh of 17×17×6 k-points in Ru and 15×15×6 in Ti. A solute's volume comes from the stress in a crystal of 96 atoms, which the learned potential PET-OMat (for Ru) or PET-MAD (for Ti) relaxes first. V, Cr, Mn, Fe and Co are given a starting spin. If that potential finds that a rattle lowers any stack with the solute, all four start from its rattled minima, on a coarser mesh.", "check_against_measurements": {"summary": "No measured slope was found for any hcp metal, so the checks are on others. Five solutes' slopes in Cu and Ag were off by 60% of their size, and the ratio between two pure fcc metals' faults by about 30%. A sixth slope, of Mg in Al (Kritzinger 1967), whose measured change is within its own error, was missed by 36 mJ/m² for each at.%. The one hcp metal with a measured fault, Co, came out with the wrong sign (−75 mJ/m², against 27, Korner 1983), and so isn't offered.", "properties": {"slope of the stacking-fault energy": {"bar": "unchecked", "least_change_taken_as_resolved": "20 mJ/m² per at.%"}}}, "limits": "All is at 0 K. The solute takes the place of a metal atom and lies at random, so it doesn't gather at the fault, and whether it would dissolve or precipitate isn't tested. Each solute has six images of itself two bond lengths away in its layer, with their spins parallel, and the slope is that between 0 and 4.2 at.%. A solute with spin starts from one state in each cell, and no lower one is sought.", "values": [{"property": "volume that one dissolved atom adds", "value": 7.197, "unit": "Å³"}, {"property": "stacking-fault energy of the pure metal", "value": 702.062, "unit": "mJ/m²"}, {"property": "slope of the stacking-fault energy", "value": -46.868, "unit": "mJ/m² per at.%"}], "report": "Ru is hcp here, with a = 2.704 Å, c = 4.262 Å and a bulk modulus of 339 GPa.\nIn the grain, I (in place of one Ru, 12 neighbours at 2.71–2.78 Å and the next at 3.79) changes the volume by +7.20 Å³, or +53% of one Ru atom's. The learned potential PET-OMat relaxed that cell, and r²SCAN relaxed it further.\nAt 0 K, the intrinsic stacking fault of pure Ru costs 702.1 mJ/m². With I as a quarter of the first, second or third layer from the fault, it costs 271.1, 515.5 or 733.7. Their mean, 506.8, stands for a random solution of 4.2 at.%, at that solution's own volume, so each at.% changes the fault's energy by -46.87 mJ/m².\nIn the learned potential PET-OMat a rattle lowers at least one of the stacks with I, so DFT relaxed all four from that potential's rattled minima. I ends 0.00 Å from the centre of its neighbours with no fault, and 0.02, 0.02 and 0.04 Å with one.", "cells": [{"cell": "clean grain", "k_mesh": [5, 5, 5], "energy_eV": -565507.420461315, "stress_GPa": [[-0.1759, 0.0, -0.0], [0.0, -0.1759, -0.0], [-0.0, -0.0, -0.1115]], "total_site_moment_bohr_magnetons": 0.0, "start_made_by": "the ideal lattice", "start_angstrom": {"symbols": ["Ru", "Ru", "Ru", "Ru", "Ru", "Ru", "Ru", "Ru", "Ru", "Ru", "Ru", "Ru", "Ru", "Ru", "Ru", "Ru", "Ru", "Ru", "Ru", "Ru", "Ru", "Ru", "Ru", "Ru", "Ru", "Ru", "Ru", "Ru", "Ru", "Ru", "Ru", "Ru", "Ru", "Ru", "Ru", "Ru", "Ru", "Ru", "Ru", "Ru", "Ru", "Ru", "Ru", "Ru", "Ru", "Ru", "Ru", "Ru", "Ru", "Ru", "Ru", "Ru", "Ru", "Ru", "Ru", "Ru", "Ru", "Ru", "Ru", "Ru", "Ru", "Ru", "Ru", "Ru", "Ru", "Ru", "Ru", "Ru", "Ru", "Ru", "Ru", "Ru", "Ru", "Ru", "Ru", "Ru", "Ru", "Ru", "Ru", "Ru", "Ru", "Ru", "Ru", "Ru", "Ru", "Ru", "Ru", "Ru", "Ru", "Ru", "Ru", "Ru", "Ru", "Ru", "Ru", "Ru"], "cell": [[10.8148, 0.0, 0.0], [-5.4074, 9.365892, 0.0], [0.0, 0.0, 12.7848]], "positions": [[0.0, 0.0, 0.0], [0.0, 1.560982, 2.1308], [0.0, 0.0, 4.2616], [0.0, 1.560982, 6.3924], [0.0, 0.0, 8.5232], [0.0, 1.560982, 10.654], [-1.35185, 2.341473, 0.0], [-1.35185, 3.902455, 2.1308], [-1.35185, 2.341473, 4.2616], [-1.35185, 3.902455, 6.3924], [-1.35185, 2.341473, 8.5232], [-1.35185, 3.902455, 10.654], [-2.7037, 4.682946, 0.0], [-2.7037, 6.243928, 2.1308], [-2.7037, 4.682946, 4.2616], [-2.7037, 6.243928, 6.3924], [-2.7037, 4.682946, 8.5232], [-2.7037, 6.243928, 10.654], [-4.05555, 7.024419, 0.0], [-4.05555, 8.585401, 2.1308], [-4.05555, 7.024419, 4.2616], [-4.05555, 8.585401, 6.3924], [-4.05555, 7.024419, 8.5232], [-4.05555, 8.585401, 10.654], [2.7037, 0.0, 0.0], [2.7037, 1.560982, 2.1308], [2.7037, 0.0, 4.2616], [2.7037, 1.560982, 6.3924], [2.7037, 0.0, 8.5232], [2.7037, 1.560982, 10.654], [1.35185, 2.341473, 0.0], [1.35185, 3.902455, 2.1308], [1.35185, 2.341473, 4.2616], [1.35185, 3.902455, 6.3924], [1.35185, 2.341473, 8.5232], [1.35185, 3.902455, 10.654], [0.0, 4.682946, 0.0], [0.0, 6.243928, 2.1308], [0.0, 4.682946, 4.2616], [0.0, 6.243928, 6.3924], [0.0, 4.682946, 8.5232], [0.0, 6.243928, 10.654], [-1.35185, 7.024419, 0.0], [-1.35185, 8.585401, 2.1308], [-1.35185, 7.024419, 4.2616], [-1.35185, 8.585401, 6.3924], [-1.35185, 7.024419, 8.5232], [-1.35185, 8.585401, 10.654], [5.4074, 0.0, 0.0], [5.4074, 1.560982, 2.1308], [5.4074, 0.0, 4.2616], [5.4074, 1.560982, 6.3924], [5.4074, 0.0, 8.5232], [5.4074, 1.560982, 10.654], [4.05555, 2.341473, 0.0], [4.05555, 3.902455, 2.1308], [4.05555, 2.341473, 4.2616], [4.05555, 3.902455, 6.3924], [4.05555, 2.341473, 8.5232], [4.05555, 3.902455, 10.654], [2.7037, 4.682946, 0.0], [2.7037, 6.243928, 2.1308], [2.7037, 4.682946, 4.2616], [2.7037, 6.243928, 6.3924], [2.7037, 4.682946, 8.5232], [2.7037, 6.243928, 10.654], [1.35185, 7.024419, 0.0], [1.35185, 8.585401, 2.1308], [1.35185, 7.024419, 4.2616], [1.35185, 8.585401, 6.3924], [1.35185, 7.024419, 8.5232], [1.35185, 8.585401, 10.654], [8.1111, 0.0, 0.0], [8.1111, 1.560982, 2.1308], [8.1111, 0.0, 4.2616], [8.1111, 1.560982, 6.3924], [8.1111, 0.0, 8.5232], [8.1111, 1.560982, 10.654], [6.75925, 2.341473, 0.0], [6.75925, 3.902455, 2.1308], [6.75925, 2.341473, 4.2616], [6.75925, 3.902455, 6.3924], [6.75925, 2.341473, 8.5232], [6.75925, 3.902455, 10.654], [5.4074, 4.682946, 0.0], [5.4074, 6.243928, 2.1308], [5.4074, 4.682946, 4.2616], [5.4074, 6.243928, 6.3924], [5.4074, 4.682946, 8.5232], [5.4074, 6.243928, 10.654], [4.05555, 7.024419, 0.0], [4.05555, 8.585401, 2.1308], [4.05555, 7.024419, 4.2616], [4.05555, 8.585401, 6.3924], [4.05555, 7.024419, 8.5232], [4.05555, 8.585401, 10.654]]}, "relaxed_by_dft_angstrom": {"symbols": ["Ru", "Ru", "Ru", "Ru", "Ru", "Ru", "Ru", "Ru", "Ru", "Ru", "Ru", "Ru", "Ru", "Ru", "Ru", "Ru", "Ru", "Ru", "Ru", "Ru", "Ru", "Ru", "Ru", "Ru", "Ru", "Ru", "Ru", "Ru", "Ru", "Ru", "Ru", "Ru", "Ru", "Ru", "Ru", "Ru", "Ru", "Ru", "Ru", "Ru", "Ru", "Ru", "Ru", "Ru", "Ru", "Ru", "Ru", "Ru", "Ru", "Ru", "Ru", "Ru", "Ru", "Ru", "Ru", "Ru", "Ru", "Ru", "Ru", "Ru", "Ru", "Ru", "Ru", "Ru", "Ru", "Ru", "Ru", "Ru", "Ru", "Ru", "Ru", "Ru", "Ru", "Ru", "Ru", "Ru", "Ru", "Ru", "Ru", "Ru", "Ru", "Ru", "Ru", "Ru", "Ru", "Ru", "Ru", "Ru", "Ru", "Ru", "Ru", "Ru", "Ru", "Ru", "Ru", "Ru"], "cell": [[10.8148, 0.0, 0.0], [-5.4074, 9.365892, 0.0], [0.0, 0.0, 12.7848]], "positions": [[-0.0, -0.0, -0.0], [0.0, 1.560982, 2.1308], [-0.0, -0.0, 4.2616], [0.0, 1.560982, 6.3924], [-0.0, -0.0, 8.5232], [0.0, 1.560982, 10.654], [-1.35185, 2.341473, -0.0], [-1.35185, 3.902455, 2.1308], [-1.35185, 2.341473, 4.2616], [-1.35185, 3.902455, 6.3924], [-1.35185, 2.341473, 8.5232], [-1.35185, 3.902455, 10.654], [-2.7037, 4.682946, -0.0], [-2.7037, 6.243928, 2.1308], [-2.7037, 4.682946, 4.2616], [-2.7037, 6.243928, 6.3924], [-2.7037, 4.682946, 8.5232], [-2.7037, 6.243928, 10.654], [-4.05555, 7.024419, -0.0], [-4.05555, 8.585401, 2.1308], [-4.05555, 7.024419, 4.2616], [-4.05555, 8.585401, 6.3924], [-4.05555, 7.024419, 8.5232], [-4.05555, 8.585401, 10.654], [2.7037, -0.0, -0.0], [2.7037, 1.560982, 2.1308], [2.7037, -0.0, 4.2616], [2.7037, 1.560982, 6.3924], [2.7037, -0.0, 8.5232], [2.7037, 1.560982, 10.654], [1.35185, 2.341473, -0.0], [1.35185, 3.902455, 2.1308], [1.35185, 2.341473, 4.2616], [1.35185, 3.902455, 6.3924], [1.35185, 2.341473, 8.5232], [1.35185, 3.902455, 10.654], [-0.0, 4.682946, -0.0], [0.0, 6.243928, 2.1308], [-0.0, 4.682946, 4.2616], [0.0, 6.243928, 6.3924], [-0.0, 4.682946, 8.5232], [0.0, 6.243928, 10.654], [-1.35185, 7.024419, -0.0], [-1.35185, 8.585401, 2.1308], [-1.35185, 7.024419, 4.2616], [-1.35185, 8.585401, 6.3924], [-1.35185, 7.024419, 8.5232], [-1.35185, 8.585401, 10.654], [5.4074, -0.0, -0.0], [5.4074, 1.560982, 2.1308], [5.4074, -0.0, 4.2616], [5.4074, 1.560982, 6.3924], [5.4074, -0.0, 8.5232], [5.4074, 1.560982, 10.654], [4.05555, 2.341473, -0.0], [4.05555, 3.902455, 2.1308], [4.05555, 2.341473, 4.2616], [4.05555, 3.902455, 6.3924], [4.05555, 2.341473, 8.5232], [4.05555, 3.902455, 10.654], [2.7037, 4.682946, -0.0], [2.7037, 6.243928, 2.1308], [2.7037, 4.682946, 4.2616], [2.7037, 6.243928, 6.3924], [2.7037, 4.682946, 8.5232], [2.7037, 6.243928, 10.654], [1.35185, 7.024419, -0.0], [1.35185, 8.585401, 2.1308], [1.35185, 7.024419, 4.2616], [1.35185, 8.585401, 6.3924], [1.35185, 7.024419, 8.5232], [1.35185, 8.585401, 10.654], [8.1111, -0.0, -0.0], [8.1111, 1.560982, 2.1308], [8.1111, -0.0, 4.2616], [8.1111, 1.560982, 6.3924], [8.1111, -0.0, 8.5232], [8.1111, 1.560982, 10.654], [6.75925, 2.341473, -0.0], [6.75925, 3.902455, 2.1308], [6.75925, 2.341473, 4.2616], [6.75925, 3.902455, 6.3924], [6.75925, 2.341473, 8.5232], [6.75925, 3.902455, 10.654], [5.4074, 4.682946, -0.0], [5.4074, 6.243928, 2.1308], [5.4074, 4.682946, 4.2616], [5.4074, 6.243928, 6.3924], [5.4074, 4.682946, 8.5232], [5.4074, 6.243928, 10.654], [4.05555, 7.024419, -0.0], [4.05555, 8.585401, 2.1308], [4.05555, 7.024419, 4.2616], [4.05555, 8.585401, 6.3924], [4.05555, 7.024419, 8.5232], [4.05555, 8.585401, 10.654]]}}, {"cell": "grain with one I", "site": "in place of one Ru, 12 neighbours at 2.71–2.78 Å and the next at 3.79", "energy_from_the_grain_eV": 0.0, "k_mesh": [5, 5, 5], "energy_eV": -567140.6210179979, "stress_GPa": [[-1.8876, -0.0, -0.0], [-0.0, -1.8876, -0.0], [-0.0, -0.0, -2.3385]], "total_site_moment_bohr_magnetons": 0.0, "start_made_by": "relaxation in the learned potential PET-OMat", "start_angstrom": {"symbols": ["I", "Ru", "Ru", "Ru", "Ru", "Ru", "Ru", "Ru", "Ru", "Ru", "Ru", "Ru", "Ru", "Ru", "Ru", "Ru", "Ru", "Ru", "Ru", "Ru", "Ru", "Ru", "Ru", "Ru", "Ru", "Ru", "Ru", "Ru", "Ru", "Ru", "Ru", "Ru", "Ru", "Ru", "Ru", "Ru", "Ru", "Ru", "Ru", "Ru", "Ru", "Ru", "Ru", "Ru", "Ru", "Ru", "Ru", "Ru", "Ru", "Ru", "Ru", "Ru", "Ru", "Ru", "Ru", "Ru", "Ru", "Ru", "Ru", "Ru", "Ru", "Ru", "Ru", "Ru", "Ru", "Ru", "Ru", "Ru", "Ru", "Ru", "Ru", "Ru", "Ru", "Ru", "Ru", "Ru", "Ru", "Ru", "Ru", "Ru", "Ru", "Ru", "Ru", "Ru", "Ru", "Ru", "Ru", "Ru", "Ru", "Ru", "Ru", "Ru", "Ru", "Ru", "Ru", "Ru"], "cell": [[10.8148, 0.0, 0.0], [-5.4074, 9.365892, 0.0], [0.0, 0.0, 12.7848]], "positions": [[0.000944, 0.003896, 0.004883], [0.000944, 1.606173, 2.196521], [0.000944, 0.003896, 4.267012], [0.000944, 1.562857, 6.397283], [0.000944, 0.003896, 8.527554], [0.000944, 1.606173, 10.598045], [-1.396236, 2.407963, 0.004883], [-1.353007, 3.912408, 2.150615], [-1.35908, 2.34999, 4.280778], [-1.351504, 3.909523, 6.397283], [-1.35908, 2.34999, 8.513788], [-1.353007, 3.912408, 10.643951], [-2.693491, 4.692192, 0.004883], [-2.698561, 6.242976, 2.150615], [-2.703122, 4.686631, 4.271269], [-2.700308, 6.24572, 6.397283], [-2.703122, 4.686631, 8.523298], [-2.698561, 6.242976, 10.643951], [-4.023063, 6.957761, 0.004883], [-4.018844, 8.56865, 2.196521], [-4.054691, 7.018926, 4.280778], [-4.056356, 8.590308, 6.397283], [-4.054691, 7.018926, 8.513788], [-4.018844, 8.56865, 10.598045], [2.781517, 0.011857, 0.004883], [2.704882, 1.565016, 2.140592], [2.712733, 0.008665, 4.280778], [2.706762, 1.566101, 6.397283], [2.712733, 0.008665, 8.513788], [2.704882, 1.565016, 10.653974], [1.398124, 2.407963, 0.004883], [1.354895, 3.912408, 2.150615], [1.360968, 2.34999, 4.280778], [1.353393, 3.909523, 6.397283], [1.360968, 2.34999, 8.513788], [1.354895, 3.912408, 10.643951], [0.000944, 4.68132, 0.004883], [0.000944, 6.247824, 2.134757], [0.000944, 4.691723, 4.270425], [0.000944, 6.247824, 6.397283], [0.000944, 4.691723, 8.524141], [0.000944, 6.247824, 10.659809], [-1.355688, 7.031076, 0.004883], [-1.34461, 8.588089, 2.150615], [-1.346679, 7.025875, 4.270425], [-1.34786, 8.58823, 6.397283], [-1.346679, 7.025875, 8.524141], [-1.34461, 8.588089, 10.643951], [5.408344, -0.006802, 0.004883], [5.408344, 1.566314, 2.141008], [5.408344, 0.00432, 4.271269], [5.408344, 1.567556, 6.397283], [5.408344, 0.00432, 8.523298], [5.408344, 1.566314, 10.653558], [4.058557, 2.34656, 0.004883], [4.057737, 3.905634, 2.141008], [4.055456, 2.34477, 4.267896], [4.058813, 3.905013, 6.397283], [4.055456, 2.34477, 8.52667], [4.057737, 3.905634, 10.653558], [2.695379, 4.692192, 0.004883], [2.700449, 6.242976, 2.150615], [2.705011, 4.686631, 4.271269], [2.702197, 6.24572, 6.397283], [2.705011, 4.686631, 8.523298], [2.700449, 6.242976, 10.643951], [1.357576, 7.031076, 0.004883], [1.346498, 8.588089, 2.150615], [1.348567, 7.025875, 4.270425], [1.349748, 8.58823, 6.397283], [1.348567, 7.025875, 8.524141], [1.346498, 8.588089, 10.643951], [8.035171, 0.011857, 0.004883], [8.111806, 1.565016, 2.140592], [8.103955, 0.008665, 4.280778], [8.109927, 1.566101, 6.397283], [8.103955, 0.008665, 8.513788], [8.111806, 1.565016, 10.653974], [6.758131, 2.34656, 0.004883], [6.758951, 3.905634, 2.141008], [6.761232, 2.34477, 4.267896], [6.757876, 3.905013, 6.397283], [6.761232, 2.34477, 8.52667], [6.758951, 3.905634, 10.653558], [5.408344, 4.68446, 0.004883], [5.408344, 6.247549, 2.140592], [5.408344, 4.688041, 4.267896], [5.408344, 6.245379, 6.397283], [5.408344, 4.688041, 8.52667], [5.408344, 6.247549, 10.653974], [4.024951, 6.957761, 0.004883], [4.020732, 8.56865, 2.196521], [4.056579, 7.018926, 4.280778], [4.058244, 8.590308, 6.397283], [4.056579, 7.018926, 8.513788], [4.020732, 8.56865, 10.598045]]}, "relaxed_by_dft_angstrom": {"symbols": ["I", "Ru", "Ru", "Ru", "Ru", "Ru", "Ru", "Ru", "Ru", "Ru", "Ru", "Ru", "Ru", "Ru", "Ru", "Ru", "Ru", "Ru", "Ru", "Ru", "Ru", "Ru", "Ru", "Ru", "Ru", "Ru", "Ru", "Ru", "Ru", "Ru", "Ru", "Ru", "Ru", "Ru", "Ru", "Ru", "Ru", "Ru", "Ru", "Ru", "Ru", "Ru", "Ru", "Ru", "Ru", "Ru", "Ru", "Ru", "Ru", "Ru", "Ru", "Ru", "Ru", "Ru", "Ru", "Ru", "Ru", "Ru", "Ru", "Ru", "Ru", "Ru", "Ru", "Ru", "Ru", "Ru", "Ru", "Ru", "Ru", "Ru", "Ru", "Ru", "Ru", "Ru", "Ru", "Ru", "Ru", "Ru", "Ru", "Ru", "Ru", "Ru", "Ru", "Ru", "Ru", "Ru", "Ru", "Ru", "Ru", "Ru", "Ru", "Ru", "Ru", "Ru", "Ru", "Ru"], "cell": [[10.8148, 0.0, 0.0], [-5.4074, 9.365892, 0.0], [0.0, 0.0, 12.7848]], "positions": [[0.000944, 0.003896, 0.004883], [0.000944, 1.606871, 2.193617], [0.000944, 0.003896, 4.269668], [0.000944, 1.566737, 6.397283], [0.000944, 0.003896, 8.524898], [0.000944, 1.606871, 10.600949], [-1.400178, 2.406066, 0.004883], [-1.35418, 3.909705, 2.148757], [-1.361135, 2.351662, 4.280092], [-1.352385, 3.911168, 6.397283], [-1.361135, 2.351662, 8.514474], [-1.35418, 3.909705, 10.645809], [-2.696402, 4.690511, 0.004883], [-2.701489, 6.243312, 2.148757], [-2.703165, 4.686606, 4.273183], [-2.699324, 6.244135, 6.397283], [-2.703165, 4.686606, 8.521383], [-2.701489, 6.243312, 10.645809], [-4.026677, 6.955297, 0.004883], [-4.018239, 8.568301, 2.193617], [-4.054271, 7.016311, 4.280092], [-4.052997, 8.588368, 6.397283], [-4.054271, 7.016311, 8.514474], [-4.018239, 8.568301, 10.600949], [2.781845, 0.016219, 0.004883], [2.706242, 1.565801, 2.144986], [2.715208, 0.009609, 4.280092], [2.705106, 1.565145, 6.397283], [2.715208, 0.009609, 8.514474], [2.706242, 1.565801, 10.649581], [1.402066, 2.406066, 0.004883], [1.356068, 3.909705, 2.148757], [1.363023, 2.351662, 4.280092], [1.354273, 3.911168, 6.397283], [1.363023, 2.351662, 8.514474], [1.356068, 3.909705, 10.645809], [0.000944, 4.679562, 0.004883], [0.000944, 6.247824, 2.136678], [0.000944, 4.689223, 4.26717], [0.000944, 6.247824, 6.397283], [0.000944, 4.689223, 8.527396], [0.000944, 6.247824, 10.657888], [-1.357211, 7.031956, 0.004883], [-1.346365, 8.590456, 2.148757], [-1.348845, 7.027125, 4.26717], [-1.345995, 8.58817, 6.397283], [-1.348845, 7.027125, 8.527396], [-1.346365, 8.590456, 10.645809], [5.408344, -0.00344, 0.004883], [5.408344, 1.56586, 2.140747], [5.408344, 0.004369, 4.273183], [5.408344, 1.56824, 6.397283], [5.408344, 0.004369, 8.521383], [5.408344, 1.56586, 10.653819], [4.055103, 2.344566, 0.004883], [4.057344, 3.90586, 2.140747], [4.054275, 2.344088, 4.267552], [4.059405, 3.904671, 6.397283], [4.054275, 2.344088, 8.527014], [4.057344, 3.90586, 10.653819], [2.69829, 4.690511, 0.004883], [2.703377, 6.243312, 2.148757], [2.705053, 4.686606, 4.273183], [2.701212, 6.244135, 6.397283], [2.705053, 4.686606, 8.521383], [2.703377, 6.243312, 10.645809], [1.359099, 7.031956, 0.004883], [1.348253, 8.590456, 2.148757], [1.350733, 7.027125, 4.26717], [1.347883, 8.58817, 6.397283], [1.350733, 7.027125, 8.527396], [1.348253, 8.590456, 10.645809], [8.034844, 0.016219, 0.004883], [8.110446, 1.565801, 2.144986], [8.10148, 0.009609, 4.280092], [8.111582, 1.565145, 6.397283], [8.10148, 0.009609, 8.514474], [8.110446, 1.565801, 10.649581], [6.761585, 2.344566, 0.004883], [6.759344, 3.90586, 2.140747], [6.762414, 2.344088, 4.267552], [6.757283, 3.904671, 6.397283], [6.762414, 2.344088, 8.527014], [6.759344, 3.90586, 10.653819], [5.408344, 4.688449, 0.004883], [5.408344, 6.245979, 2.144986], [5.408344, 4.689405, 4.267552], [5.408344, 6.247291, 6.397283], [5.408344, 4.689405, 8.527014], [5.408344, 6.245979, 10.649581], [4.028565, 6.955297, 0.004883], [4.020127, 8.568301, 2.193617], [4.056159, 7.016311, 4.280092], [4.054885, 8.588368, 6.397283], [4.056159, 7.016311, 8.514474], [4.020127, 8.568301, 10.600949]]}}, {"cell": "close-packed stack, pure, with no fault", "k_mesh": [17, 17, 6], "energy_eV": -141376.86864928063, "stress_GPa": [[-0.0061, -0.0, -0.0], [-0.0, -0.0061, 0.0], [-0.0, 0.0, -0.0593]], "total_site_moment_bohr_magnetons": 0.0, "start_made_by": "the ideal lattice", "start_angstrom": {"symbols": ["Ru", "Ru", "Ru", "Ru", "Ru", "Ru", "Ru", "Ru", "Ru", "Ru", "Ru", "Ru", "Ru", "Ru", "Ru", "Ru", "Ru", "Ru", "Ru", "Ru", "Ru", "Ru", "Ru", "Ru"], "cell": [[5.408, 0.0, 0.0], [2.704, 4.683465, 0.0], [0.0, 0.0, 12.786]], "positions": [[0.0, 0.0, 0.0], [6.76, 3.902888, 2.131], [1.352, 2.341733, 0.0], [5.408, 1.561155, 2.131], [2.704, 0.0, 0.0], [4.056, 3.902888, 2.131], [4.056, 2.341733, 0.0], [2.704, 1.561155, 2.131], [0.0, 0.0, 4.262], [6.76, 3.902888, 6.393], [1.352, 2.341733, 4.262], [5.408, 1.561155, 6.393], [2.704, 0.0, 4.262], [4.056, 3.902888, 6.393], [4.056, 2.341733, 4.262], [2.704, 1.561155, 6.393], [0.0, 0.0, 8.524], [6.76, 3.902888, 10.655], [1.352, 2.341733, 8.524], [5.408, 1.561155, 10.655], [2.704, 0.0, 8.524], [4.056, 3.902888, 10.655], [4.056, 2.341733, 8.524], [2.704, 1.561155, 10.655]]}, "relaxed_by_dft_angstrom": {"symbols": ["Ru", "Ru", "Ru", "Ru", "Ru", "Ru", "Ru", "Ru", "Ru", "Ru", "Ru", "Ru", "Ru", "Ru", "Ru", "Ru", "Ru", "Ru", "Ru", "Ru", "Ru", "Ru", "Ru", "Ru"], "cell": [[5.408, 0.0, 0.0], [2.704, 4.683465, 0.0], [0.0, 0.0, 12.786]], "positions": [[-0.0, 0.0, -0.0], [6.76, 3.902888, 2.131], [1.352, 2.341733, -0.0], [5.408, 1.561155, 2.131], [2.704, 0.0, -0.0], [4.056, 3.902888, 2.131], [4.056, 2.341733, -0.0], [2.704, 1.561155, 2.131], [-0.0, 0.0, 4.262], [6.76, 3.902888, 6.393], [1.352, 2.341733, 4.262], [5.408, 1.561155, 6.393], [2.704, 0.0, 4.262], [4.056, 3.902888, 6.393], [4.056, 2.341733, 4.262], [2.704, 1.561155, 6.393], [-0.0, 0.0, 8.524], [6.76, 3.902888, 10.655], [1.352, 2.341733, 8.524], [5.408, 1.561155, 10.655], [2.704, 0.0, 8.524], [4.056, 3.902888, 10.655], [4.056, 2.341733, 8.524], [2.704, 1.561155, 10.655]]}}, {"cell": "close-packed stack, pure, with a fault", "k_mesh": [17, 17, 6], "energy_eV": -141375.7587891387, "stress_GPa": [[0.8181, -0.0008, 0.0001], [-0.0008, 0.8171, -0.0001], [0.0001, -0.0001, -4.6224]], "total_site_moment_bohr_magnetons": 0.0, "start_made_by": "the ideal lattice", "start_angstrom": {"symbols": ["Ru", "Ru", "Ru", "Ru", "Ru", "Ru", "Ru", "Ru", "Ru", "Ru", "Ru", "Ru", "Ru", "Ru", "Ru", "Ru", "Ru", "Ru", "Ru", "Ru", "Ru", "Ru", "Ru", "Ru"], "cell": [[5.408, 0.0, 0.0], [2.704, 4.683465, 0.0], [-1.352, 0.780578, 12.786]], "positions": [[0.0, 0.0, 0.0], [6.76, 3.902888, 2.131], [1.352, 2.341733, 0.0], [5.408, 1.561155, 2.131], [2.704, 0.0, 0.0], [4.056, 3.902888, 2.131], [4.056, 2.341733, 0.0], [2.704, 1.561155, 2.131], [2.704, 4.683465, 4.262], [1.352, 3.902888, 6.393], [1.352, 2.341733, 4.262], [0.0, 1.561155, 6.393], [5.408, 4.683465, 4.262], [4.056, 3.902888, 6.393], [4.056, 2.341733, 4.262], [2.704, 1.561155, 6.393], [2.704, 4.683465, 8.524], [1.352, 3.902888, 10.655], [1.352, 2.341733, 8.524], [0.0, 1.561155, 10.655], [5.408, 4.683465, 8.524], [4.056, 3.902888, 10.655], [4.056, 2.341733, 8.524], [2.704, 1.561155, 10.655]]}, "relaxed_by_dft_angstrom": {"symbols": ["Ru", "Ru", "Ru", "Ru", "Ru", "Ru", "Ru", "Ru", "Ru", "Ru", "Ru", "Ru", "Ru", "Ru", "Ru", "Ru", "Ru", "Ru", "Ru", "Ru", "Ru", "Ru", "Ru", "Ru"], "cell": [[5.408, 0.0, 0.0], [2.704, 4.683465, 0.0], [-1.352, 0.780578, 12.786]], "positions": [[3.4e-05, -2e-05, 0.042559], [6.760016, 3.902878, 2.158645], [1.352034, 2.341713, 0.042559], [5.408016, 1.561146, 2.158645], [2.704034, -2e-05, 0.042559], [4.056016, 3.902878, 2.158645], [4.056034, 2.341713, 0.042559], [2.704016, 1.561146, 2.158645], [2.704011, 4.683459, 4.260442], [1.351989, 3.902894, 6.394558], [1.352011, 2.341726, 4.260442], [-1.1e-05, 1.561162, 6.394558], [5.408011, 4.683459, 4.260442], [4.055989, 3.902894, 6.394558], [4.056011, 2.341726, 4.260442], [2.703989, 1.561162, 6.394558], [2.703984, 4.683475, 8.496355], [1.351966, 3.902908, 10.612441], [1.351984, 2.341742, 8.496355], [-3.4e-05, 1.561175, 10.612441], [5.407984, 4.683475, 8.496355], [4.055966, 3.902908, 10.612441], [4.055984, 2.341742, 8.496355], [2.703966, 1.561175, 10.612441]]}}, {"cell": "close-packed stack, one I, with no fault", "k_mesh": [13, 13, 5], "energy_eV": -143009.8530812201, "stress_GPa": [[0.6496, -0.0, -0.0], [-0.0, 0.6496, 0.0], [-0.0, 0.0, -1.2476]], "total_site_moment_bohr_magnetons": 0.0, "start_made_by": "relaxation in the learned potential PET-OMat", "start_angstrom": {"symbols": ["I", "Ru", "Ru", "Ru", "Ru", "Ru", "Ru", "Ru", "Ru", "Ru", "Ru", "Ru", "Ru", "Ru", "Ru", "Ru", "Ru", "Ru", "Ru", "Ru", "Ru", "Ru", "Ru", "Ru"], "cell": [[5.448, 0.0, 0.0], [2.724, 4.718106, 0.0], [0.0, 0.0, 12.879]], "positions": [[0.005125, 0.016424, -0.022751], [6.789322, 3.933281, 2.222277], [1.371187, 2.373132, -0.022751], [5.453125, 1.61892, 2.222277], [2.729125, 0.021113, -0.022751], [4.116928, 3.933281, 2.222277], [4.087064, 2.373132, -0.022751], [2.729125, 1.589126, 2.134257], [0.005125, 0.016424, 4.288261], [6.818229, 3.94997, 6.416749], [1.380031, 2.368025, 4.306367], [5.453125, 1.585542, 6.416749], [2.729125, 0.031326, 4.306367], [4.088022, 3.94997, 6.416749], [4.078219, 2.368025, 4.306367], [2.729125, 1.589126, 6.416749], [0.005125, 0.016424, 8.545236], [6.789322, 3.933281, 10.61122], [1.380031, 2.368025, 8.52713], [5.453125, 1.61892, 10.61122], [2.729125, 0.031326, 8.52713], [4.116928, 3.933281, 10.61122], [4.078219, 2.368025, 8.52713], [2.729125, 1.589126, 10.69924]]}, "relaxed_by_dft_angstrom": {"symbols": ["I", "Ru", "Ru", "Ru", "Ru", "Ru", "Ru", "Ru", "Ru", "Ru", "Ru", "Ru", "Ru", "Ru", "Ru", "Ru", "Ru", "Ru", "Ru", "Ru", "Ru", "Ru", "Ru", "Ru"], "cell": [[5.448, 0.0, 0.0], [2.724, 4.718106, 0.0], [0.0, 0.0, 12.879]], "positions": [[0.005125, 0.016424, -0.022751], [6.785806, 3.931251, 2.207909], [1.383805, 2.365846, -0.022751], [5.453125, 1.62298, 2.207909], [2.729125, 0.035684, -0.022751], [4.120444, 3.931251, 2.207909], [4.074445, 2.365846, -0.022751], [2.729125, 1.589126, 2.156675], [0.005125, 0.016424, 4.290537], [6.820542, 3.951306, 6.416749], [1.380788, 2.367589, 4.302497], [5.453125, 1.582871, 6.416749], [2.729125, 0.0322, 4.302497], [4.085709, 3.951306, 6.416749], [4.077463, 2.367589, 4.302497], [2.729125, 1.589126, 6.416749], [0.005125, 0.016424, 8.542961], [6.785806, 3.931251, 10.625589], [1.380788, 2.367589, 8.531001], [5.453125, 1.62298, 10.625589], [2.729125, 0.0322, 8.531001], [4.120444, 3.931251, 10.625589], [4.077463, 2.367589, 8.531001], [2.729125, 1.589126, 10.676822]]}}, {"cell": "close-packed stack, one I in layer 1 from a fault", "k_mesh": [13, 13, 5], "energy_eV": -143009.41812091105, "stress_GPa": [[1.0027, -0.0832, -0.0767], [-0.0832, 0.9388, 0.0422], [-0.0767, 0.0422, -4.9593]], "total_site_moment_bohr_magnetons": 0.0, "start_made_by": "relaxation in the learned potential PET-OMat", "start_angstrom": {"symbols": ["I", "Ru", "Ru", "Ru", "Ru", "Ru", "Ru", "Ru", "Ru", "Ru", "Ru", "Ru", "Ru", "Ru", "Ru", "Ru", "Ru", "Ru", "Ru", "Ru", "Ru", "Ru", "Ru", "Ru"], "cell": [[5.448, 0.0, 0.0], [2.724, 4.718106, 0.0], [-1.362, 0.786351, 12.879]], "positions": [[-0.006754, 0.022704, -0.05859], [6.790873, 3.946537, 2.243624], [1.418198, 2.461963, 0.020299], [5.466765, 1.610003, 2.245019], [2.621138, 0.011233, 0.02098], [4.103367, 3.926425, 2.243136], [4.14325, 2.294237, 0.022106], [2.729999, 1.588291, 2.171458], [2.731252, 4.733339, 4.295851], [1.369071, 3.953723, 6.413176], [1.380667, 2.375334, 4.316176], [0.004705, 1.586927, 6.412654], [5.446343, 4.744602, 4.311458], [4.0899, 3.947529, 6.421516], [4.085097, 2.366159, 4.311856], [2.731695, 1.587147, 6.406403], [2.737333, 4.732616, 8.507154], [1.367942, 3.878219, 10.575941], [1.368003, 2.375796, 8.509336], [0.064547, 1.625019, 10.576013], [5.44786, 4.729043, 8.509287], [4.094564, 3.946318, 10.687127], [4.089959, 2.382403, 8.508419], [2.671226, 1.62208, 10.573575]]}, "relaxed_by_dft_angstrom": {"symbols": ["I", "Ru", "Ru", "Ru", "Ru", "Ru", "Ru", "Ru", "Ru", "Ru", "Ru", "Ru", "Ru", "Ru", "Ru", "Ru", "Ru", "Ru", "Ru", "Ru", "Ru", "Ru", "Ru", "Ru"], "cell": [[5.448, 0.0, 0.0], [2.724, 4.718106, 0.0], [-1.362, 0.786351, 12.879]], "positions": [[0.005869, 0.009113, -0.023247], [6.792425, 3.952284, 2.234], [1.415432, 2.47071, 0.015697], [5.472643, 1.609146, 2.234249], [2.616074, 0.007161, 0.01129], [4.101316, 3.922857, 2.238028], [4.154374, 2.275683, 0.010217], [2.731075, 1.589524, 2.166505], [2.731605, 4.734559, 4.294596], [1.370071, 3.953327, 6.417649], [1.385274, 2.376221, 4.309677], [0.003922, 1.587871, 6.417355], [5.44383, 4.748871, 4.301198], [4.089301, 3.948789, 6.426446], [4.082656, 2.361399, 4.302095], [2.732188, 1.5868, 6.400706], [2.735934, 4.734354, 8.504276], [1.366857, 3.88555, 10.588304], [1.366816, 2.376289, 8.527523], [0.056102, 1.631081, 10.588622], [5.446389, 4.73242, 8.512788], [4.09379, 3.951061, 10.668059], [4.085256, 2.383109, 8.513159], [2.667801, 1.619467, 10.584785]]}}, {"cell": "close-packed stack, one I in layer 2 from a fault", "k_mesh": [13, 13, 5], "energy_eV": -143009.02598298076, "stress_GPa": [[1.195, -0.0897, -0.0242], [-0.0897, 1.0914, 0.014], [-0.0242, 0.014, -4.9299]], "total_site_moment_bohr_magnetons": 0.0, "start_made_by": "relaxation in the learned potential PET-OMat", "start_angstrom": {"symbols": ["Ru", "I", "Ru", "Ru", "Ru", "Ru", "Ru", "Ru", "Ru", "Ru", "Ru", "Ru", "Ru", "Ru", "Ru", "Ru", "Ru", "Ru", "Ru", "Ru", "Ru", "Ru", "Ru", "Ru"], "cell": [[5.448, 0.0, 0.0], [2.724, 4.718106, 0.0], [-1.362, 0.786351, 12.879]], "positions": [[0.07021, 0.054467, -0.094874], [6.806727, 3.953028, 2.100672], [1.366722, 2.300092, -0.094874], [5.450487, 1.59065, 2.162061], [2.664928, 0.053489, -0.09585], [4.089468, 3.940348, 2.162448], [4.093833, 2.373914, 0.03765], [2.735079, 1.594478, 2.162448], [2.750851, 4.747506, 4.367959], [1.366046, 3.948803, 6.42565], [1.366751, 2.350174, 4.367959], [-0.004523, 1.594697, 6.453847], [5.432004, 4.746725, 4.368871], [4.091884, 3.937135, 6.444423], [4.09345, 2.374135, 4.298836], [2.739069, 1.593991, 6.444423], [2.727718, 4.729198, 8.523966], [1.341572, 3.962932, 10.647541], [1.37104, 2.379362, 8.523966], [0.006993, 1.588048, 10.680228], [5.455134, 4.733371, 8.534971], [4.116554, 3.965199, 10.651637], [4.087926, 2.377325, 8.518374], [2.7271, 1.558594, 10.651637]]}, "relaxed_by_dft_angstrom": {"symbols": ["Ru", "I", "Ru", "Ru", "Ru", "Ru", "Ru", "Ru", "Ru", "Ru", "Ru", "Ru", "Ru", "Ru", "Ru", "Ru", "Ru", "Ru", "Ru", "Ru", "Ru", "Ru", "Ru", "Ru"], "cell": [[5.448, 0.0, 0.0], [2.724, 4.718106, 0.0], [-1.362, 0.786351, 12.879]], "positions": [[0.063075, 0.057534, -0.077339], [6.824568, 3.942728, 2.128322], [1.360498, 2.304736, -0.077339], [5.429921, 1.602523, 2.150313], [2.667006, 0.052289, -0.078211], [4.095666, 3.922244, 2.150603], [4.093082, 2.374348, -0.004773], [2.753856, 1.598161, 2.150603], [2.755027, 4.751506, 4.347654], [1.368868, 3.947173, 6.422504], [1.365375, 2.344559, 4.347654], [-0.005172, 1.595072, 6.455806], [5.426652, 4.749815, 4.359768], [4.089522, 3.935368, 6.4445], [4.093683, 2.374001, 4.315874], [2.739419, 1.596921, 6.4445], [2.724423, 4.733784, 8.530279], [1.338308, 3.964817, 10.636359], [1.365421, 2.379923, 8.530279], [0.00935, 1.586687, 10.704494], [5.45476, 4.733586, 8.535305], [4.119017, 3.968588, 10.653101], [4.0893, 2.376531, 8.52061], [2.725397, 1.554767, 10.653101]]}}, {"cell": "close-packed stack, one I in layer 3 from a fault", "k_mesh": [13, 13, 5], "energy_eV": -143008.67602863093, "stress_GPa": [[1.5753, -0.0196, 0.0372], [-0.0196, 1.5527, -0.0215], [0.0372, -0.0215, -5.6344]], "total_site_moment_bohr_magnetons": 0.0, "start_made_by": "relaxation in the learned potential PET-OMat", "start_angstrom": {"symbols": ["Ru", "Ru", "Ru", "Ru", "Ru", "Ru", "Ru", "Ru", "I", "Ru", "Ru", "Ru", "Ru", "Ru", "Ru", "Ru", "Ru", "Ru", "Ru", "Ru", "Ru", "Ru", "Ru", "Ru"], "cell": [[5.448, 0.0, 0.0], [2.724, 4.718106, 0.0], [-1.362, 0.786351, 12.879]], "positions": [[0.013691, 0.011479, 0.0186], [6.789769, 3.933527, 2.06876], [1.372738, 2.372237, -0.021681], [5.453136, 1.618411, 2.06876], [2.724173, 0.018483, -0.017281], [4.117361, 3.933032, 2.069767], [4.086866, 2.378736, -0.017281], [2.73003, 1.588604, 2.151653], [2.722766, 4.738202, 4.279949], [1.342373, 3.933808, 6.503528], [1.373685, 2.37169, 4.270459], [0.005195, 1.617748, 6.503528], [5.451526, 4.739386, 4.271573], [4.115278, 3.934235, 6.505224], [4.08612, 2.374434, 4.271573], [2.729241, 1.58906, 6.42349], [2.728838, 4.734696, 8.545304], [1.36066, 3.937957, 10.664983], [1.380286, 2.367879, 8.563764], [0.010745, 1.599836, 10.664983], [5.453208, 4.750119, 8.562108], [4.098651, 3.943834, 10.6745], [4.077667, 2.367611, 8.562108], [2.723022, 1.59265, 10.655609]]}, "relaxed_by_dft_angstrom": {"symbols": ["Ru", "Ru", "Ru", "Ru", "Ru", "Ru", "Ru", "Ru", "I", "Ru", "Ru", "Ru", "Ru", "Ru", "Ru", "Ru", "Ru", "Ru", "Ru", "Ru", "Ru", "Ru", "Ru", "Ru"], "cell": [[5.448, 0.0, 0.0], [2.724, 4.718106, 0.0], [-1.362, 0.786351, 12.879]], "positions": [[0.01509, 0.010671, 0.022245], [6.784611, 3.93008, 2.077857], [1.367289, 2.375383, -0.018666], [5.453543, 1.624602, 2.077857], [2.721198, 0.013581, -0.014859], [4.124284, 3.929035, 2.077002], [4.089624, 2.383764, -0.014859], [2.729656, 1.588819, 2.126908], [2.727684, 4.735362, 4.241461], [1.343751, 3.935887, 6.495971], [1.384878, 2.365228, 4.276527], [0.004083, 1.615515, 6.495971], [5.452795, 4.754998, 4.276072], [4.112706, 3.93572, 6.494633], [4.073234, 2.36553, 4.276072], [2.728855, 1.589282, 6.457825], [2.727767, 4.735314, 8.554128], [1.360137, 3.935203, 10.665216], [1.377437, 2.369524, 8.563755], [0.012869, 1.601666, 10.665216], [5.453979, 4.747527, 8.559185], [4.098825, 3.943734, 10.677952], [4.080297, 2.36824, 8.559185], [2.722434, 1.592989, 10.651328]]}}], "run_times": ["r²SCAN lattice constants in the DFT code (2 atoms): 54 s on 16 vCPUs (Intel Xeon).", "r²SCAN equation of state in the DFT code (2 atoms): 19 s on 16 vCPUs (AMD EPYC).", "vibrations with the learned potential PET-OMat (96 atoms): 56 s on 16 vCPUs (AMD EPYC).", "search for sites, and vibrations, with the learned potential PET-OMat (96 atoms): 66 s on 16 vCPUs (AMD EPYC).", "r²SCAN relaxation, 7 runs (24 to 96 atoms): 39 to 886 s each on 16 vCPUs (AMD EPYC, Intel Xeon).", "r²SCAN relaxation (24 atoms): 171 s on 60 vCPUs (AMD EPYC).", "search for states of lower symmetry with the learned potential PET-OMat (24 atoms): 26 s on 16 vCPUs (AMD EPYC)."]}